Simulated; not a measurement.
{"formula": "Ag3AsS3", "space_group": "R3c", "property": "dielectric response", "method": {"name": "r²SCAN perturbation theory, at 0 K", "program": "dft", "known_error": "In our tests against measurements, in r²SCAN, electronic permittivities over 5, in transition metals' compounds, were typically 16% too high (12 crystals)."}, "notes": ["In our tests on crystals that have gaps under 1.5 eV and no Pb or Bi, the electronic permittivity was up to 40% off.", "The indices and the reflectance, at normal incidence, hold well below the gap and above the vibrations, and the polarisability is by Clausius and Mossotti's relation. A single permittivity is a mean over directions, and the single index and the reflectance follow from the mean electronic permittivity. The principal indices are listed lowest first, and the birefringence is their spread.", "Tensors have x along a and y in the plane of a and b, and a Born tensor is that of the atom at its site's listed position, with a row for each direction of the field.", "The listed frequencies are harmonic, at Γ and transverse, with each degenerate set given once. Stability away from Γ wasn't calculated.", "The remaining notes are on the crystal's structure and ground state.", "r²SCAN puts Cu's and Ag's filled d levels too high, so such a compound's gap is typically 0.6 to 1.1 eV too narrow, and can close."], "caution": "Some of these results are doubtful; see the notes after them.", "values": {"static_permittivity": null, "electronic_permittivity": 7.5, "ionic_permittivity": null, "refractive_index": 2.74, "principal_refractive_indices": [2.56, 2.825, 2.825], "birefringence": 0.264, "reflectance_below_the_gap": 0.216, "electronic_polarisability_Å3_per_formula_unit": 24.8, "static_permittivity_tensor": null, "electronic_permittivity_tensor": [[7.98, 0, 0], [0, 7.98, 0], [0, 0, 6.55]], "born_charges_e": [{"site": "Ag", "mean": 0.93, "tensor": [[0.78, -0.08, 0.15], [-0.05, 1.16, -0.02], [0.11, 0.14, 0.87]]}, {"site": "As", "mean": 1.9, "tensor": [[2.48, -0.16, 0], [0.16, 2.48, 0], [0, 0, 0.73]]}, {"site": "S", "mean": -1.57, "tensor": [[-2.2, -0.48, 0.66], [-0.52, -1.39, 0.39], [0.18, 0.26, -1.11]]}], "infrared_active_frequencies_cm-1": [9, 31, 32, 39, 43, 44, 64, 103, 122, 145, 191, 231, 232, 261, 274, 278, 322, 333, 356], "permittivity_that_each_adds": null, "other_optical_frequencies_cm-1": [17, 41, 57, 152, 231, 278, 363], "highest_polar_longitudinal_frequency_cm-1": 361}, "measured": ["The measured highest infrared-active phonon that isn't an LO mode is 364 cm⁻¹, at liquid-nitrogen temperature, by infrared spectroscopy, on a powder in a CsI pellet (Soptrajanov et al., Neues Jahrbuch für Mineralogie, Abhandlungen, 1993).", "The measured static permittivity is 22, along c, with the space-charge layer's share taken off, by capacitance measurements, on a single crystal (Byer and Bobb, Journal of Applied Physics, 1974).", "The measured refractive index is 2.518, for light of 4,620 nm polarised along c (quoted by Durvasula and Murarka, GACIAC HB-84-01, 1984).", "The measured refractive index is 2.732, for light of 4,620 nm polarised in the basal plane (quoted by Durvasula and Murarka, GACIAC HB-84-01, 1984).", "A measured frequency includes anharmonicity, which a harmonic one leaves out, and a mode that the measurement doesn't see can lie higher.", "A static permittivity can change greatly with temperature where a phonon is soft.", "An index that is measured with visible or near-infrared light lies above its long-wavelength limit, and the more so the nearer the light is to the gap.", "Measured: electronic permittivity 7.45 (proustite, in the basal plane, 295 K).", "Measured: electronic permittivity 6.3 (proustite, along c, 295 K).", "Measured: refractive index 2.7.", "Measured: refractive index 2.89 (proustite, mean of principal indices).", "Measured: refractive index 2.98 (single crystal, at 633 nm, light polarisation listed as parallel, [001] acoustic wave).", "Measured: size of the birefringence 0.22 (proustite, single crystal).", "Measured: size of the birefringence 0.21 (at 10600 nm).", "Measured: size of the birefringence 0.3 (proustite, at 589 nm)."], "structure": {"cell": {"a": 10.733, "c": 9.138}, "sites": [["Ag", "18b", 0.0374, 0.4135, 0], ["As", "6a", 0, 0, 0.1167], ["S", "18b", 0.2155, 0.0996, 0.9971]], "relaxed_in": "r²SCAN", "starting_structure": "a measured one from the Crystallography Open Database"}, "ground_state": {"method": "r²SCAN", "program": "dft", "energy_above_hull_meV_per_atom": 0, "magnetic_order": "none"}, "notes_on_the_results": {"notes": ["The static permittivity is too unsure to count as a result. A polar vibration, at 9 cm⁻¹, is too near zero to tell whether the crystal would distort, since for such a vibration a real frequency under 20 cm⁻¹ can't be told from an imaginary one. As calculated, the static permittivity would be 41.8 in the plane of a and b and 10.4 along c, with a mean of 31.3. The polar vibrations' mean frequency, weighted by what each adds and taken over inverse squares, is only roughly 10 cm⁻¹.", "The lowest optical vibration's kinetic energy is 89% Ag, and the highest one's 79% S and 20% As.", "In this method a strain lowers the structure's energy, so it is mechanically unstable, and these values are for it undistorted."]}, "run_times": {"this_property": ["r²SCAN DFPT Γ-point phonons, permittivity and Born charges with their ground state (14 atoms, 54 k-points, further k-points of its own for the field's response): 77 s on 16 vCPUs (AMD EPYC).", "r²SCAN DFPT Γ-point phonons with their ground state (14 atoms, 176 k-points): 96 s on 16 vCPUs (AMD EPYC).", "Together these used 46 vCPU-minutes."]}}